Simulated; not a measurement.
{"formula": "Na7O2(PO4)", "space_group": "Ibam", "property": "spin–orbit splittings at the band edges", "method": {"name": "r²SCAN with spin–orbit coupling", "program": "dft", "known_error": "In our tests on 11 semiconductors with no atom heavier than tellurium, r²SCAN's split-off energies were typically 5% under the measured ones (in Carrier and Wei, arXiv:cond-mat/0403409), while its gaps are usually too narrow, and its spin splittings have had only one test against measurement (Sakano et al., arXiv:1205.3005)."}, "notes": ["The bands, and so the gap, were made self-consistent with spin–orbit coupling, with no atom moved.", "The crystal has an inversion, which with time reversal keeps every level twofold, so no band's spins are split.", "Coordinates of k are in the reciprocal axes of the conventional cell.", "The remaining notes are on the crystal's structure and ground state.", "The gap in r²SCAN is typically 20 to 30% too narrow, by our tests."], "structure": {"cell": {"a": 5.963, "b": 10.692, "c": 12.071}, "sites": [["Na", "4a", 0, 0, 0.25], ["Na", "8j", 0.2195, 0.0366, 0], ["Na", "16k", 0.137, 0.2696, 0.1145], ["P", "4b", 0.5, 0, 0.25], ["O", "8j", 0.0941, 0.8399, 0], ["O", "16k", 0.1527, 0.4139, 0.3208]], "relaxed_in": "r²SCAN", "starting_structure": "a calculated one from the Alexandria database"}, "values": {"r²SCAN_gap_without_the_coupling_eV": 2.04, "r²SCAN_gap_with_the_coupling_eV": 2.04, "valence_top_at": "near k = (0.58, 0, 0.08)", "conduction_bottom_at": "Γ", "valence_spin_splitting_meV": 0, "valence_spin_splitting_coefficient_α_eV_Å": 0, "conduction_spin_splitting_meV": 0, "conduction_spin_splitting_coefficient_α_eV_Å": 0}, "ground_state": {"method": "r²SCAN", "program": "dft", "energy_above_hull_meV_per_atom": 43, "magnetic_order": "none"}, "notes_on_the_results": {"notes": ["Without the coupling, neither edge is a threefold level that lies clear of the other bands, so no split-off energy is given."]}, "run_times": {"this_property": ["r²SCAN+SOC single point with band energies (28 atoms, 32 k-points, with a search for the band edges over many further k-points): 29 s on 16 vCPUs (Intel Xeon)."]}}